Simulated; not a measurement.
{"formula": "La2Co", "space_group": "P-1", "property": "relaxed structure and formation energy", "method": {"name": "r²SCAN", "program": "dft", "known_error": "On layered and molecular crystals in our tests, it missed measured formation enthalpies by 0.09 eV per atom on average, and without dispersion forces made volumes 4% too large. Its competing phases and elements may have used any of our builds. Put on one zero, their energies agreed within 0.13 meV per atom in nine of ten, but about one magnetic run in fifty ended in another state."}, "notes": ["The hull is built from a list of measured and predicted phases of these elements, in the same method. Most of those were relaxed by a learned potential and then loosely by DFT, which in a few left the potential's cell as it was.", "In our tests the cohesive energies of 22 transition metals missed by 0.4 eV per atom on average, and a compound carries its elements' errors in proportion.", "The states at the Fermi level are averaged over about 0.1 eV.", "A label such as La1 counts that element's sites, in the structure's order.", "The formation energy is relative to double hcp La and ferromagnetic fcc Co (lower in r²SCAN than its usual form).", "r²SCAN puts the magnetic metals Cr, Fe and Co too low in energy beside many of their compounds, so one that has been made can seem unstable, most of all where that element is among its competing phases. In our tests, the formation energies of CoSb, Co₂P, Zr₂Co, HfCo₂, FeGe, FeSi and Cr₃Si lay about 0.1 to 0.2 eV per atom above measured ones, but those of Pt's alloys with Cr or Fe (CrPt₃, FePt, FePt₃ and Fe₃Pt) lay about as far below.", "r²SCAN can give a metal moments that are too large, or that the real one lacks, and can choose the wrong order."], "structure": {"cell": {"a": 4.076, "b": 6.225, "c": 7.19, "alpha": 102.98, "beta": 100.64, "gamma": 92.32}, "sites": [["La", "2i", 0.0501, 0.3017, 0.2119], ["La", "2i", 0.359, 0.1959, 0.6873], ["Co", "2i", 0.2832, 0.6688, 0.5338]], "relaxed_in": "r²SCAN", "before_relaxation": {"source": "a calculated one from the Alexandria database", "space_group": "P-1", "cell": {"a": 4.024, "b": 6.244, "c": 7.2, "alpha": 102.21, "beta": 103.51, "gamma": 90.71}, "sites": [["La", "2i", 0.0814, 0.2996, 0.2045], ["La", "2i", 0.3519, 0.1935, 0.6901], ["Co", "2i", 0.2742, 0.6715, 0.5312]]}}, "values": {"formation_energy_eV_per_atom": -0.002, "energy_above_hull_meV_per_atom": 56, "cohesive_energy_eV_per_atom": 4.2, "band_gap_eV": 0.0, "states_at_fermi_level_per_eV_per_atom": 0.65, "unenhanced_sommerfeld_coefficient_mJ_per_K2_per_mol_of_atoms": 1.53, "density_g_per_cm3": 6.42, "volume_Å3_per_atom": 29.02, "magnetic_order": "ferromagnetic", "kind_of_order_is_decided_in_this_method": true, "net_moment_μB_per_formula_unit": 0.54, "dimensions_of_bonding": 2, "is_polar": false, "nearest_neighbours_Å": {"La–Co": 2.45}, "neighbours": {"La1": "3 Co (1 at 2.45, 1 at 2.85 and 1 at 2.96 Å) and 4 La at 3.60 to 3.73 Å", "La2": "4 Co (1 at 2.59 and 3 at 3.06 to 3.38 Å) and 6 La at 3.60 to 3.92 Å", "Co": "7 La at 2.45 to 3.38 Å and 2 Co at 2.82 and 2.95 Å"}, "lowest_mixture_of_other_formulas": [{"formula": "La4Co", "space_group": "I4_1/amd", "share_of_atoms": 0.556, "formation_energy_eV_per_atom": -0.05, "structure_is_from": "Alexandria"}, {"formula": "LaCo", "space_group": "P6_3/mmc", "share_of_atoms": 0.444, "formation_energy_eV_per_atom": -0.07, "structure_is_from": "our own calculations"}], "energy_above_that_mixture_meV_per_atom": 56}, "notes_on_the_results": {"notes": ["DFT reaches this structure both by itself and after a learned potential has taken the relaxation's first steps. No distortion of lower symmetry was looked for, except any that an order of spins or orbitals brings, so the crystal may be unstable against one.", "The strongest bonds, judged by their lengths, form layers, and the shortest contact between those is La–La at 4.12 Å.", "Another structure of this formula, one from Alexandria in space group Pnma, lies 27 meV per atom below the crystal. That structure has a formation energy of −0.029 eV per atom and 26.5 Å³ per atom, and is listed with 12 atoms in its primitive cell. On its own mesh of k-points, that structure's gap is zero in r²SCAN."]}, "run_times": {"relaxation_and_ground_state": ["The learned potential PET-OMat, first guess at the structure, which DFT may not use (6 atoms): 9 s on 4 vCPUs (AMD EPYC).", "r²SCAN single point, 3 runs (6 atoms): from 10 s (54 k-points, spin-polarised) to 12 s (60 k-points, spin-polarised) on 4 vCPUs (AMD EPYC), summing to 32 s.", "r²SCAN single point, 22 runs (spin-polarised): from 10 s (12 atoms, 96 k-points, light settings) to 2.0 min (12 atoms, 294 k-points) on 16 vCPUs, summing to 11 min.", "r²SCAN relaxation, 3 runs (spin-polarised): from 24 s (6 atoms, 96 k-points, 6 steps) to 58 s (12 atoms, 5×5×5 k-mesh, 8 steps) on 16 vCPUs, summing to 1.9 min.", "r²SCAN single point (6 atoms, 192 k-points, spin-polarised, light settings): 87 s on 16 vCPUs (AMD EPYC).", "r²SCAN single point with band energies (6 atoms, 588 k-points, bands at 674 k-points, spin-polarised): 48 s on 16 vCPUs (AMD EPYC).", "Together these used 4.1 vCPU-hours."]}}